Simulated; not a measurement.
{"formula": "NaPbB5O9", "space_group": "P2_1/c", "property": "point defect", "of": {"defect": "Be on B's site", "site": ["B", "4e", 0.3349, 0.1129, 0.7257]}, "method": {"name": "HSE06 supercell at one k-point, with the atoms held where r²SCAN left them after a search in PBEsol, and corrected for its size", "program": "VASP 6.6.1, with our DFT code for the band gap and the permittivities, and pydefect 0.10.1 for the correction"}, "notes": ["This Be has no valence electron left to give once the defect's charge is −1, so at +1 the further holes are on the host's atoms. Only the nearest neighbours are listed, so longer bonds may be left out.", "The remaining notes are on the crystal's structure and ground state.", "The gap in r²SCAN is typically 20 to 30% too narrow, by our tests.", "With spin–orbit coupling a gap in r²SCAN is usually too narrow, so it needn't be nearer the real one than the gap without."], "caution": "Some of these results are doubtful; see the notes after them.", "values": {"host_band_gap_eV": 5.95, "stable_charges": [1, 0, -1], "transition_levels": [{"charges": "+1/0", "above_valence_band_eV": 0.64, "below_conduction_band_eV": 5.3}, {"charges": "0/-1", "above_valence_band_eV": 0.97, "below_conduction_band_eV": 4.98}]}, "structure": {"cell": {"a": 6.525, "b": 13.067, "c": 8.594, "beta": 104.74}, "sites": [["Na", "4e", 0.0351, 0.0886, 0.3704], ["Pb", "4e", 0.4107, 0.7112, 0.4442], ["B", "4e", 0.0449, 0.1516, 0.8535], ["B", "4e", 0.0806, 0.2455, 0.1178], ["B", "4e", 0.2934, 0.5516, 0.7538], ["B", "4e", 0.3349, 0.1129, 0.7257], ["B", "4e", 0.4105, 0.562, 0.1314], ["O", "4e", 0.0044, 0.6733, 0.4933], ["O", "4e", 0.0107, 0.7436, 0.7556], ["O", "4e", 0.0828, 0.5636, 0.7211], ["O", "4e", 0.2463, 0.1934, 0.6024], ["O", "4e", 0.267, 0.1287, 0.8706], ["O", "4e", 0.2722, 0.0139, 0.6492], ["O", "4e", 0.3334, 0.6526, 0.0731], ["O", "4e", 0.3715, 0.0426, 0.3181], ["O", "4e", 0.4309, 0.6264, 0.7312]], "relaxed_in": "r²SCAN", "starting_structure": "a measured one from the Crystallography Open Database"}, "ground_state": {"method": "r²SCAN", "program": "our DFT code", "energy_above_hull_meV_per_atom": 0, "magnetic_order": "none"}, "notes_on_the_results": {"notes": ["Charges from +1 to −1 were calculated, in a supercell of 128 atoms whose images lie 9.4 Å apart. There, at one mean-value k-point, away from Γ, VASP relaxed twelve defect structures with PBEsol, and then, with r²SCAN, the best at each charge that the defect held. A relaxation stops, often at its first step in the second functional, once it is predicted to gain under 4 meV more in the first or 8 meV in the second, and that gain is counted. One that runs out of steps may have up to 50 meV left. The size correction (after Kumagai and Oba) uses a static permittivity of 6.2 to 10.6 by axis. Of three sites it is on the one that is lowest at a charge of −1, by 0.37 and 0.62 eV in PBEsol. Its other charges were started only there, and on another site its levels may differ. Of the five sites that B has, only three were calculated.", "VASP then ran HSE06 on three of the defect's structures and on the perfect cell, with the atoms held. Those are the states that were stable in r²SCAN or might become so, and the hybrid hasn't tested any other charge. The valence-band top is the perfect cell's highest level, moved by r²SCAN's step from its k-point to the true top, and the gap of 5.9 eV is HSE06's by our DFT code. These values leave out spin–orbit coupling, which narrows the ground state's gap by 0.43 eV.", "As the Fermi level rises through the gap, the defect's charge goes from +1 to 0, then −1. (+1/0) lies 0.64 eV above the valence-band top and 5.30 eV below the conduction-band bottom. (0/−1) lies 0.97 eV above the valence-band top and 4.98 eV below the conduction-band bottom.", "Counting from the valence-band top, the study from r²SCAN's energies, in the same gap, has (+1/0) at 0.62 eV; (0/−1) at 1.10 eV.", "At a charge of −1, it has 4 O at 1.59 to 1.64 Å, where B had 4 O at 1.44 to 1.50 Å. At a charge of 0, with one unpaired electron and 67% of the atoms' spin on one O, it has 4 O at 1.56 to 1.64 Å, where B had 4 O at 1.44 to 1.50 Å. At a charge of +1, it has 4 O at 1.54 to 1.67 Å, where B had 4 O at 1.44 to 1.50 Å, and one O atom has moved 1.1 Å off its site.", "In the study in r²SCAN, the last hole at a charge of +1 is bound hardly more deeply, if at all, than one that traps itself in the perfect crystal, which gains 1.08 eV with its self-interaction avoided. So it may belong or pass to the host, and that charge may not be stable. In such a compound of Pb, HSE06's gap may be too wide as well as too narrow, and the levels' depths err with it.", "The remaining notes are on the crystal's structure and ground state.", "The ground state's band edges weren't searched for again with spin–orbit coupling, so its gap with that may be too wide."], "on_the_method": {"known_error": "Only two deep acceptors' levels were checked, which were 0.06 and 0.13 eV deeper than measured."}}, "run_times": {"this_property": ["Our DFT code, r²SCAN single point (64 atoms, 20 k-points): 11 s on 16 vCPUs (AMD EPYC).", "Our DFT code, HSE06 single point with band energies (64 atoms, 8 k-points, bands at 1 k-point): 4.0 min on 32 vCPUs (AMD EPYC).", "Our DFT code, r²SCAN single point with band energies (64 atoms, 45 k-points, bands at 4 k-points): 17 s on 16 vCPUs (AMD EPYC).", "Our DFT code, r²SCAN DFPT Γ-point phonons, permittivity and Born charges with their ground state (64 atoms, 20 k-points, further k-points of its own for the field's response): 5.8 min on 16 vCPUs (AMD EPYC).", "pydefect, finite-size charge corrections, 13 runs: 2 to 4 s each on 4 vCPUs, summing to 39 s.", "Its runs, timed or not, include those on the perfect crystal, and the semilocal search for the defect's structures."]}}